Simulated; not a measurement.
{"formula": "VO2(IO3)", "space_group": "Cc", "property": "Bader charges", "method": {"name": "r²SCAN+rVV10, with Bader's analysis of the density", "program": "our DFT code", "known_error": "In our tests on over 100 crystals, our DFT code's and VASP's mean charges of an element differed by 0.01 e in the median, and by about 0.3 e at most, in perchlorates, where our DFT code's match a calculation with all the electrons."}, "notes": ["Sites are numbered by element in the order of the structure's list, and are given only where an element's atoms differ by 0.05 e or more.", "A Bader charge is not an oxidation state: in a salt it's usually smaller, and in an alloy it also counts how the atoms share the space.", "Our own script averages the atoms' charges, and gives any maximum of the density on a bond between two like atoms of a non-metal or metalloid to those atoms.", "The values leave out spin–orbit coupling.", "The remaining notes are on the crystal's structure and ground state.", "In our tests on thirteen oxides of pentavalent V, the gap in r²SCAN was from 13% narrower than the measured one to 30% wider, and more often wider."], "caution": "The crystal's structure or ground state is in some doubt; see the notes after the results.", "values": {"mean_charges_e": {"V": 2.32, "I": 2.78, "O": -1.02}, "charges_of_unlike_sites_e": {"O1": -0.99, "O2": -1.13, "O3": -1.13, "O4": -0.79, "O5": -1.07}, "mean_basin_volumes_Å3": {"V": 6.7, "I": 14.2, "O": 14.8}}, "structure": {"cell": {"a": 9.122, "b": 6.376, "c": 7.076, "beta": 112.68}, "sites": [["V", "4a", 0, -0.0047, 0], ["I", "4a", 0.0039, 0.4857, 0.2302], ["O", "4a", 0.0417, 0.0603, 0.7522], ["O", "4a", 0.0402, 0.2934, 0.052], ["O", "4a", 0.0351, 0.2954, 0.4444], ["O", "4a", 0.311, 0.497, 0.3999], ["O", "4a", 0.2944, -0.0066, 0.1232]], "relaxed_in": "r²SCAN+rVV10", "starting_structure": "a calculated one from the Alexandria database"}, "ground_state": {"method": "r²SCAN+rVV10", "program": "our DFT code", "energy_above_hull_meV_per_atom": 33, "magnetic_order": "none"}, "notes_on_the_results": {"notes": ["The remaining notes are on the crystal's structure and ground state.", "The crystal's relaxation moved far from the starting structure.", "The crystal's strongest bonds, judged by their lengths, formed chains before its relaxation, and now form a three-dimensional network."]}, "run_times": {"this_property": ["Our DFT code, r²SCAN+rVV10 single point with Bader charges (14 atoms, 192 k-points): 18 s on 16 vCPUs (Intel Xeon)."]}}